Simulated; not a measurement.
{"formula": "H4B2O4", "space_group": "P2_1/c", "property": "relaxed structure and ground state", "method": {"name": "r²SCANh", "program": "dft", "in_general": "The crystal is relaxed with density functional theory in a plane-wave PAW code, using r²SCANh, a hybrid of r²SCAN with a tenth of exact exchange, with spin. DFT starts from a learned potential's guess (PET-MAD or PET-OMat) where that lies near the starting structure, and from the starting structure too where the guess goes far. A few collinear magnetic orders are tried wherever a moment survives, and the relaxation keeps the starting symmetry unless such an order lowers it. All this is at 0 K, for perfectly ordered crystals, without zero-point energy, spin–orbit coupling, a Hubbard U or long-range dispersion forces. Here r²SCAN relaxes each crystal first and searches its magnetic orders. r²SCANh then relaxes it again on a coarser k-mesh, and its energy is corrected to the usual mesh by the change that r²SCAN shows between the two. That leaves an error of about 2 meV per atom in an insulator, and up to 20 in a metal. Where both functionals give a crystal no moments and a gap of over 0.15 eV, and r²SCAN shows that the coarser mesh displaces its structure, that is corrected in the same way."}, "notes": ["Its formula, as written here, counts as 2 formula units."], "values": {"volume_Å3_per_atom": 8.99, "density_g_per_cm3": 1.66, "formation_energy_eV_per_atom": -1.433, "band_gap_eV": 6.07, "least_direct_gap_eV": 6.07, "magnetic_order": "none"}, "structure": {"cell": {"a": 7.443, "b": 7.644, "c": 7.059, "beta": 116.44}, "sites": [["H", "4e", 0.0637, 0.203, 0.0609], ["H", "4e", 0.2041, 0.5634, 0.7022], ["H", "4e", 0.3348, 0.6182, 0.3416], ["H", "4e", 0.3794, 0.1622, 0.8855], ["B", "4e", 0.0809, 0.5764, 0.0843], ["B", "4e", 0.4234, 0.0825, 0.4246], ["O", "4e", 0.0551, 0.7467, 0.56], ["O", "4e", 0.2456, 0.0565, 0.2483], ["O", "4e", 0.2508, 0.5221, 0.255], ["O", "4e", 0.4764, 0.2476, 0.9801]], "relaxed_in": "r²SCANh", "starting_structure": "a measured one from the Crystallography Open Database", "before_relaxation": {"space_group": "P2_1/c", "cell": {"a": 7.409, "b": 7.666, "c": 7.042, "beta": 116.04}, "sites": [["H", "4e", 0.048, 0.211, 0.042], ["H", "4e", 0.208, 0.546, 0.708], ["H", "4e", 0.328, 0.605, 0.334], ["H", "4e", 0.392, 0.176, 0.901], ["B", "4e", 0.08, 0.5763, 0.0839], ["B", "4e", 0.4235, 0.0816, 0.4243], ["O", "4e", 0.0537, 0.7468, 0.5591], ["O", "4e", 0.2462, 0.0551, 0.2479], ["O", "4e", 0.2498, 0.5226, 0.2543], ["O", "4e", 0.4758, 0.2485, 0.9797]]}}, "measured": ["Measured at an unlisted temperature: a = 7.409 Å, b = 7.666 Å, c = 7.042 Å and β = 116.04° (Baber et al., New Journal of Chemistry, 2003; COD 7050579). The relaxed volume is 0.1% larger. In the measured cell, the relaxed fractional coordinates put every atom but H within 0.02 Å of its measured place, and every H within 0.16 Å. A measured place of H is often rough, above all where it was found with X-rays, which hardly see H and put it too near the atom that it is bonded to."], "notes_on_the_results": {"notes": ["Relaxed H₄B₂O₄ (its formula unit is taken as H₂BO₂): space group P2_1/c, 40 atoms in the primitive cell, 8.99 Å³ per atom, 1.66 g/cm³", "Neighbours: H1 and H2 have 1 O at 0.97 to 0.98 Å, and face 1 O at 1.79 to 1.80 Å (O–H···O 161 to 162°). H3 and H4 have 1 O at 0.98 Å, and face 1 O at 1.72 Å (O–H···O 166 to 167°). B1 and B2 have 2 O at 1.36 to 1.37 Å (116° apart) and 1 B at 1.72 Å. O1, O2, O3 and O4 have 1 H at 0.97 to 0.98 Å and 1 B at 1.36 to 1.37 Å.", "The strongest bonds, judged by their lengths, form separate H₄B₂O₄ groups, and the shortest contact between those is H–O at 1.72 Å. Between atoms other than H it is O–O at 2.69 Å.", "DFT ends in this structure both from the starting structure and from a learned potential's guess. Those two relaxations were in r²SCAN, from whose result r²SCANh went on.", "Formation energy: −1.433 eV per atom, from H₂ molecules, α-rhombohedral B (space group R-3m) and O₂ molecules.", "Magnetism: no moments.", "r²SCAN had relaxed the crystal to 8.96 Å³ per atom.", "Band gap (r²SCANh): 6.07 eV, direct, at Γ. The valence bands are as high at a point near k = (0.03, 0, −0.22), to within 0.01 eV. On this structure r²SCAN's gap is 5.19 eV, and direct. Here k is in the reciprocal axes of the conventional cell."]}, "run_times": {"this_calculation": ["The learned potential PET-MAD, first guess at the structure, which DFT may not use (40 atoms): 18 s on 4 vCPUs (AMD EPYC).", "r²SCAN single point, 3 runs (40 atoms): from 6 s (36 k-points, spin-polarised) to 6 s (120 k-points) on 16 vCPUs (AMD EPYC), summing to 18 s.", "r²SCAN single point (40 atoms, 8 k-points): 7 s on 4 vCPUs (AMD EPYC).", "r²SCAN relaxation, 4 runs (40 atoms): from 5 s (16 k-points, 7 steps) to 10 s (36 k-points, 11 steps) on 16 vCPUs (AMD EPYC), summing to 27 s.", "r²SCANh relaxation (40 atoms, 8 k-points, 8 steps): 23 s on 16 vCPUs (AMD EPYC).", "r²SCAN single point with band energies, 2 runs (40 atoms, 36 k-points): 4 s (bands at 16 k-points) and 8 s (bands at 75 k-points) on 16 vCPUs (AMD EPYC).", "r²SCANh single point with band energies (40 atoms, 20 k-points, bands at 1 k-point): 14 s on 16 vCPUs (AMD EPYC).", "Together these used 27 vCPU-minutes."]}}